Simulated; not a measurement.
{"formula": "Ba2Pt2Ag", "space_group": "Immm", "property": "surface energy and work function", "of": {"face": "(0 1 1)", "termination": "half a plane of Ag, with Pt at 1.24 Å beneath it as cut"}, "method": {"name": "r²SCAN on a slab", "program": "dft", "known_error": "In our r²SCAN tests, work functions were 0.2 eV too low on average and up to 0.7 (37 faces of 16 crystals), and five elements' mean surface energies within 21% of measurement; compounds' are untested."}, "notes": ["The surface stress is rough: in our test on one face of a metal, it went from 0.8 to 1.9 N/m with the mesh and the thickness.", "The cut leaves half of one plane on each side, and a face that ends in a whole plane can have very different values.", "The slab is bare and stoichiometric. A learned potential (PET-OMat) chose its cut and starting positions, from which r²SCAN relaxed it. A reconstruction may have been missed, and no other thickness was tried.", "The values leave out spin–orbit coupling."], "caution": "Some of these results are doubtful; see the notes after them.", "values": {"surface_energy_J_per_m2": 0.55, "work_function_eV": 2.92, "tensile_surface_stress_averaged_over_directions_N_per_m": 0.7, "outer_atoms_move_out_from_slab_middle_A": {"Ag": -0.2}}, "structure": {"cell": {"a": 4.844, "b": 5.736, "c": 9.483}, "sites": [["Ba", "4i", 0, 0, 0.3059], ["Pt", "4g", 0, 0.2531, 0], ["Ag", "2b", 0, 0.5, 0.5]], "relaxed_in": "r²SCAN", "starting_structure": "a calculated one from the Alexandria database", "slab": {"atoms": 30, "thickness_A": 14.7, "surface_cell": {"a": 6.05, "b": 9.14, "gamma": 76.3}}}, "ground_state": {"method": "r²SCAN", "program": "dft", "energy_above_hull_meV_per_atom": 28, "magnetic_order": "none"}, "notes_on_the_results": {"notes": ["Those differ slightly, which adds to the error of any difference between the runs, and can by itself fail a check.", "The cut breaks 14.9 Ba–Ag (3.41 to 3.78 Å), 7.5 Ba–Ba (3.90 Å), 7.5 Ba–Pt (3.24 Å), 7.5 Pt–Ag (2.82 Å) and 3.7 Pt–Pt (2.90 Å) bonds per nm², for the two new faces together.", "Another cut of this face gives 0.61 J/m², as the mean of its two sides."]}, "run_times": {"this_property": ["The learned potential PET-OMat, first guess at the structure, which DFT may not use (5 atoms): 10 s on 4 vCPUs (AMD EPYC).", "The learned potential PET-OMat, screening and relaxations of candidate slabs, 3 runs (at most 112 atoms): from 29 s (1 face) to 2.4 min (12 faces) on 16 vCPUs (AMD EPYC), summing to 3.8 min.", "r²SCAN relaxation in a fixed cell, 5 runs (cell with vacuum): from 44 s (15 atoms, 56 k-points, 4 steps) to 2.9 min (40 atoms, 24 k-points, 6 steps) on 16 vCPUs (Intel Xeon), summing to 6.9 min.", "r²SCAN single point (15 atoms, 120 k-points, cell with vacuum): 44 s on 16 vCPUs (Intel Xeon).", "r²SCAN single point, 2 runs (5 atoms): 67 s (1,600 k-points) and 2.2 min (1,680 k-points) on 4 vCPUs (Intel Xeon).", "r²SCAN single point, 7 runs: from 47 s (5 atoms, 2,016 k-points) to 3.3 min (40 atoms, 54 k-points, cell with vacuum) on 16 vCPUs (Intel Xeon), summing to 11 min.", "Together these used 6.2 vCPU-hours.", "These runs were for 5 cuts of its faces together."]}}